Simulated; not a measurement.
{"formula": "SrS4O13", "space_group": "C2/c", "property": "lattice thermal conductivity", "of": {"temperature_K": 600}, "method": {"name": "the phonons' Boltzmann equation with three-phonon, four-phonon and isotope scattering, and wave-like tunnelling between branches, on forces from r²SCAN", "program": "The DFT code, phono3py 4.13 and FourPhonon 1.3, with our own scripts for the force constants", "known_error": "In our tests near 300 K, some in PBEsol, crystals that were too anharmonic for this method or had imaginary modes came out at 0.3 to 4 times the measured value."}, "notes": ["The crystal is taken as perfectly ordered, and any mixing of its elements on one kind of site, as in a solid solution, would usually lower the conductivity, and greatly if their masses differ widely.", "An element's sites are numbered in the order in which the structure lists them.", "Wavevectors q are in the reciprocal axes of the conventional cell.", "The remaining notes are on the crystal's structure and ground state.", "The gap in r²SCAN is typically 20 to 30% too narrow, by our tests."], "caution": "Some of these results are doubtful; see the notes after them.", "values": {"conductivity_W_per_m_K": null}, "structure": {"cell": {"a": 9.079, "b": 11.556, "c": 9.392, "beta": 98.34}, "sites": [["Sr", "4e", 0, 0.1926, 0.25], ["S", "8f", 0.1006, 0.3307, 0.8845], ["S", "8f", 0.2389, 0.0534, 0.5778], ["O", "4e", 0, 0.6045, 0.25], ["O", "8f", 0.006, 0.2611, 0.9577], ["O", "8f", 0.1254, 0.0072, 0.1388], ["O", "8f", 0.1456, 0.4373, 0.9756], ["O", "8f", 0.1537, 0.3837, 0.3256], ["O", "8f", 0.1987, 0.1017, 0.4371], ["O", "8f", 0.2223, 0.2775, 0.8298]], "relaxed_in": "r²SCAN", "starting_structure": "a guess, made by putting other elements into another crystal's structure, and relaxing or resizing it with learned potentials"}, "ground_state": {"method": "r²SCAN", "program": "dft", "energy_above_hull_meV_per_atom": 0, "magnetic_order": "none"}, "notes_on_the_results": {"notes": ["The conductivity isn't settled, since the calculation gives its phonons a mean width of 21.0% of their frequencies, counting none as over 100%, which is too wide for the method, whose limit is 8%. That width may be the method's error, since the crystal has stiff bonds, with phonons up to 1445 cm⁻¹, and where such bonds swing, as in a molecular ion, this method can overstate four-phonon scattering. Without four-phonon scattering, whose calculated rates are unsure once they are so high, the mean width would be 5.8%. The fitted force constants give no imaginary phonon.", "The solution itself came to 0.83 W/(m K), as a mean over directions. That and the figures below may be far off, and count as no values. In our tests, crystals that were too anharmonic mostly came out at 0.4 to 0.9 times their measured conductivities, but CuI at 4 times. The force constants were fitted to the forces in 70 randomly displaced supercells, with Born charges found by perturbation theory with r²SCAN.", "By direction, the solution came to 0.91 W/(m K) along a, 0.76 along b and 0.80 along c, and its principal values are 0.76, 0.76 and 0.98. The lowest lies 25° from c.", "The heat capacity is 2.57 MJ/(m³ K). In displacements as large as classical thermal motion's, the cubic forces are 19% of the harmonic ones. The strongest bonds set that figure, which says little of a loosely held atom. Over all the modes, most of which carry little heat, the phonons' widths are on average 21.0% of their frequencies, and would be 5.8% without four-phonon scattering. Four-phonon collisions make 44% of the scattering of those that carry the heat.", "Half of the heat is carried by phonons below 52 cm⁻¹, and nine tenths below 566, in a spectrum that reaches 1445 and whose widest gap runs from 969 to 1097. Half is carried by free paths of over 0.79 nm, in modes that hold 1.2% of the heat capacity. Half is carried by phonons that are faster than 2.0 km/s, and half by those that live longer than 0.46 ps. These medians follow whichever modes still carry the heat, so more scattering can raise them.", "By frequency, in steps of 100 cm⁻¹ from zero, the shares of the heat are 68, 6, 2, 1, 5, 11, 1 and 3%, with 4% above 800. By branch, counted from the lowest at each wavevector, the first 6 carry 16, 20, 14, 5, 4 and 4%, and the other 102 together 38%.", "These are the 8 modes with the largest shares of the heat on this mesh of 150 wavevectors, each with its number of equivalent wavevectors, its frequency, speed and lifetime, and their joint share: branch 3 at q = (1/5, 0, 0), ×2, 33 cm⁻¹, 4.7 km/s, 1.3 ps, 3.9%; branch 3 at q = (0, 1/3, 0), ×2, 36 cm⁻¹, 3.5 km/s, 1.6 ps, 3.8%; branch 2 at q = (0, 1/3, 1/5), ×4, 32 cm⁻¹, 2.7 km/s, 1.3 ps, 2.8%; branch 2 at q = (0, 0, 1/5), ×2, 18 cm⁻¹, 2.9 km/s, 2.4 ps, 2.6%; branch 1 at q = (1/5, 0, 0), ×2, 16 cm⁻¹, 3.0 km/s, 1.9 ps, 2.3%; branch 2 at q = (0, 1/3, 0), ×2, 30 cm⁻¹, 2.8 km/s, 1.5 ps, 2.2%; branch 2 at q = (1/5, 1/3, 0), ×4, 30 cm⁻¹, 2.7 km/s, 0.97 ps, 2.0%; branch 1 at q = (0, 0, 1/5), ×2, 14 cm⁻¹, 2.2 km/s, 3.3 ps, 2.0%. The modes nearest Γ also stand for the longer waves that the mesh misses, so their shares, and those of the lowest frequencies, depend on the mesh. The four-phonon rates are sampled at random, so the lifetime and share of a mode that is scattered mostly that way can be far off.", "It would be 23% higher without four-phonon scattering, the same with one isotope of each element, and the same by relaxation times, which treat every collision as resisting the flow. Tunnelling between modes gives 84% of it, or 0.70 W/(m K), which is left out of the shares of the heat above. Our own correction for the longest sound waves, which phono3py's mesh samples poorly, gives 2% of the conductivity. In grains of 100 nm, whose walls scatter every phonon, it is 0.83 W/(m K), or 100% as much. That includes 0.70 W/(m K) of tunnelling, which was calculated again with the walls' scattering added to the modes' widths. Of the heat in those grains, tunnelling aside, half is carried below 54 cm⁻¹ and nine tenths below 567, and the lowest three branches carry 49%. With tunnelling, the conductivity within such a grain is 0.91 W/(m K) along a, 0.76 along b and 0.80 along c. Tunnelling isn't calculated again for the mean values without four-phonon scattering and with one isotope of each element, but is held at 0.70 W/(m K).", "By the fitted force constants, the lowest optical mode at Γ is 44 cm⁻¹, with 71% of its kinetic energy on O (20% on O3 and 14% on O6) and 28% on S (16% on S2 and 11% on S1); and the lowest mode of the waves that double the cell, at q = (0, 0, 1/2), is 33 cm⁻¹, with 52% of its kinetic energy on O (10% on O5), 30% on S (15% on S1 and 15% on S2) and 18% on Sr. Under 40 cm⁻¹ the fit can be off by tens of cm⁻¹, and can hide a weak instability. A mode can be low because its atoms are heavy, so these shares needn't show which atom is held most loosely.", "At 600 K its phonons are strongly damped. Heat then also shifts their frequencies, which is left out, and can change the value by a third or more. The widths and the four-phonon share may be too high, and the conductivity too low, since the crystal has stiff bonds, with phonons up to 1445 cm⁻¹, and where such bonds swing, as in a molecular ion, this method can overstate four-phonon scattering.", "A separate calculation of its harmonic spectrum, by frozen waves, found no imaginary mode at its own wavevectors."]}, "run_times": {"this_property": ["Drawing of randomly displaced supercells: 6 s on 4 vCPUs (Intel Xeon).", "r²SCAN single point, 74 runs: from 9 s (108 atoms, 4 k-points) to 51 s (144 atoms, 4 k-points) on 16 vCPUs, summing to 26 min.", "r²SCAN DFPT permittivity and Born charges with their ground state (36 atoms, 18 k-points, further k-points of its own for the field's response): 23 s on 16 vCPUs (Intel Xeon).", "phono3py and FourPhonon, phonon Boltzmann transport with three-phonon scattering and randomly sampled four-phonon processes, after a fit of force constants to given forces (36 atoms, 150 three-phonon q-points): 13 min on 16 vCPUs (Intel Xeon).", "Together these used 11 vCPU-hours."]}}